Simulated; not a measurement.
{"material": "amorphous BeO on 4H-SiC", "family": "amorphous insulators on GaN and silicon carbide", "design": {"channel": "4H-SiC", "host": "Be", "guest": "Be", "share": 0.4, "nitrogen": 0}, "what": "band alignment of amorphous BeO on 4H-SiC(0001)", "method": "The line-up is the mean of 10 stacks in r²SCAN, and the insulator's edges are the median of 6 vibrating cells in dielectric-dependent PBE0. All were quenched with the learned potential PET-MAD. The channel's edges are HSE06's, with spin–orbit coupling. The code is our DFT code, but for the channel's lattice and spin–orbit shift and the permittivity, which are VASP's. The interfaces are abrupt, with no interlayer. A stack has a gap if r²SCAN gives it over 0.3 eV at its one k-point. The others are averaged in, and the barriers are unsound if they are the majority. The optical permittivity is from r²SCAN in VASP.", "check_against_measurements": {"summary": "Barriers for holes were compared with 18 photoemission values from three groups, mostly of simple oxides on GaN. A change of insulator within one group's values was 0.63 eV off, against 1.03 eV for predicting no change, but among the metal oxides alone it was hardly better than predicting no change. Barriers for electrons failed the same check (1.6 eV off, no better than no change), and oxynitrides, the interface's own dipole and the other properties are unchecked.", "properties": {"barrier for holes": {"bar": "missed, with an error in a change of 0.63 eV, where 0.5 was allowed and predicting no change gives 1.03", "least_change_taken_as_resolved": "0.65 eV"}}, "failed": {"barrier for electrons": "an error in a change of 1.63 eV, against a bar of 0.50 and 1.60 for predicting no change"}}, "known_limit": "Against 12 measured cases on GaN and SiC, ten of this method's conduction edges were within about 0.8 eV, as often high as low. MgO's was about 3 eV too low, and that of an oxide of Al and Ti 1.5 eV too high. So a change in the barrier for electrons between insulators was no better than predicting none.", "caveats": ["By our own rule, a cell is partly crystallised if its cations' strongest Bragg peak is over half a perfect crystal's. Glassy ones have 0.15 to 0.4 of it, and some lie between.", "The hybrid's gaps of these glasses can miss those of real films by about 2 eV either way. Silica's is 9.9 eV against a measured 8.9 (Afanas'ev and Stesmans, 2000), and MgO's barriers on GaN are 2.3 eV for holes and 0.1 for electrons, against a measured 1.2 and 2.8 (Supardan and colleagues, 2019)."], "percent_of_stacks_with_a_gap": 100.0, "channel_gap_ev": 3.137, "values": {"electron_barrier_ev": 2.532, "hole_barrier_ev": 2.665, "insulator_gap_ev": 8.334, "density_g_cm3": 2.383, "optical_permittivity": 2.65}, "standard_errors_of_sampling": {"electron_barrier_ev": 0.154, "hole_barrier_ev": 0.143, "insulator_gap_ev": 0.094, "density_g_cm3": 0.022, "optical_permittivity": 0.014}, "partly_crystallised_but_counted_with_the_rest": {"stacks": "0 of 10", "cells_of_the_glass": "0 of 6"}, "definitions": "The barrier for holes is the channel's valence edge less the insulator's, and that for electrons is the insulator's conduction edge less the channel's. By our own rule, the glass's valence edge passes over one filled level for every 20 anions, which in oxides usually puts it 0.2 to 0.7 eV under the highest, and with nitrogen can put it further. Its conduction edge passes over up to as many empty levels that are spread over fewer than ten atoms.", "run_times": ["r²SCAN and HSE06 on the channel's crystal in our DFT code (8 atoms): 8 s on 16 vCPUs (Intel Xeon).", "melt, quench and vibrations of the glass with PET-MAD, 6 runs (152 atoms): 3,662 to 5,825 s each on 4 vCPUs (AMD EPYC).", "r²SCAN relaxation of the glass in our DFT code, 6 runs (152 atoms): 61 to 230 s each on 16 vCPUs (AMD EPYC, Intel Xeon).", "levels of the glass in our DFT code, once with HSE06 and twice with dielectric-dependent PBE0, 6 runs (152 atoms): 126 to 235 s each on 16 vCPUs (AMD EPYC, Intel Xeon).", "melt and quench of the insulator on the channel with PET-MAD, 10 runs (322 atoms): 1,888 to 2,488 s each on 16 vCPUs (AMD EPYC).", "r²SCAN relaxation of the stack in our DFT code, 10 runs (418 atoms): 136 to 324 s each on 16 vCPUs (AMD EPYC)."]}